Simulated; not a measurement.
{"formula": "TiNb3Ga2C2", "space_group": "P3m1", "property": "optical response and colour of a metal", "method": {"name": "r²SCAN", "program": "dft", "known_error": "In our tests on 21 metals, its reflectance near 633 nm missed the measured one by 4 percentage points in the median, but by 19 to 28 in copper, TiN and AuAl₂, and in an earlier test by 38 in VN."}, "notes": ["The spectrum is that of independent particles, without local fields or spin–orbit coupling. The free electrons' damping isn't calculated, but taken as 0.1 eV. The transitions between bands are smeared by 0.1 eV, and their lifetimes, which would smooth peaks and dips, are left out.", "A reflectance is a flat surface's at normal incidence, and the colour is that of its mirror reflection in daylight. They and ε are means over polarisations. The film is free-standing and has that mean ε, and the sunlight is AM1.5G. The sphere is far smaller than the wavelength, and a value for a range is a mean over photon energy. The dip is the lowest clear local minimum from 390 to 750 nm, and its place is only rough.", "The lowest plasmon is taken as the first energy at which ε₁ rises through zero with an ε₂ under 2, or under 5 if that zero is sharp. The strongest peak of energy loss can lie far higher. Over 8 eV ε₁ often grazes zero, so the plasmon can be many eV wide, and another zero could have counted. Its energy hasn't been tested against measurement."], "values": {"unscreened_plasma_energy_of_free_electrons_eV": 3.5, "least_unscreened_plasma_energy_over_polarisations_eV": 2.28, "polarisation_of_plasmon_and_onset": "across c", "lowest_plasmon_eV": 19.49, "interband_onset_eV": null, "reflectance_percent": {"450 nm": 50, "550 nm": 47, "633 nm": 48, "650 nm": 49}, "permittivity_at_633_nm": {"ε1": 5.9, "ε2": 18}, "dip_in_reflectance": {"wavelength_nm": 580, "reflectance_percent": 47}, "interband_ε2": {"0.5 eV": 59, "0.75 eV": 34, "1 eV": 28, "1.25 eV": 27, "1.5 eV": 22, "2 eV": 18, "3 eV": 18, "5 eV": 15}, "colour_CIELAB": {"L*": 74, "a*": 1, "b*": -3, "C*": 3}, "sunlight_absorbed_by_an_opaque_piece_percent": 47, "daylight_through_a_10_nm_film_percent": 24, "width_of_hyperbolic_range_eV": 0.0, "absorption_of_a_small_sphere_in_water_um2_per_um3": {"400 to 700 nm": 11, "700 to 1350 nm": 5.2}, "mean_interband_ε2_from_800_to_2500_nm": 32}, "structure": {"cell": {"a": 3.109, "c": 13.576}, "sites": [["Ti", "1a", 0, 0, 0], ["Nb", "1a", 0, 0, 0.32], ["Nb", "1b", "1/3", "2/3", 0.5017], ["Nb", "1b", "1/3", "2/3", 0.8242], ["Ga", "1a", 0, 0, 0.6628], ["Ga", "1b", "1/3", "2/3", 0.1586], ["C", "1c", "2/3", "1/3", 0.4107], ["C", "1c", "2/3", "1/3", 0.918]], "relaxed_in": "r²SCAN", "starting_structure": "a calculated one from the Open Quantum Materials Database"}, "ground_state": {"method": "r²SCAN", "program": "dft", "energy_above_hull_meV_per_atom": 0, "magnetic_order": "none"}, "notes_on_the_results": {"notes": ["The free electrons' plasma energy is 3.50 eV (4.0 across c and 2.3 along c). The plasmon is given for light polarised across c, where the crystal conducts best. That polarisation's ε₁ first rises through zero at 0.90 eV, but with an ε₂ of 34 that is too damped to count as a plasmon. The lowest zero that is sharp, or has little loss, is the plasmon at 19.49 eV.", "Up to 8 eV, the mean ε₂ of the transitions between bands has a local peak of 15 at 5.0 eV. For light polarised across c, the ε₂ of the transitions between bands is already over 1 at 0.3 eV, the lowest energy that is looked at, so no onset is given. A clear window, in which it stays under 1 just above the plasmon, is looked for only where the plasmon lies under 5 eV.", "Between 0.5 and 5 eV, a small sphere of it in water absorbs with its most prominent peak at 3.92 eV, where its cross-section for each volume is 35 μm² per μm³ and ε is −0.03 + 11i for the polarisation that absorbs most. The sphere's plasmon needs ε₁ near −3.5 and a small ε₂.", "From 4.99 eV to 5.88 eV, ε₁ is negative for one polarisation and positive for another, and that is the widest of several such stretches. But to count as hyperbolic it has to be larger in size than ε₂ in both, and no such range is 0.05 eV wide. Within that stretch it comes nearest at 5.35 eV, where ε is −2.7 + 13i across c and 2.6 + 13i along c."]}, "run_times": {"this_property": ["r²SCAN single point with independent-particle optics (8 atoms, 784 k-points, 100 bands, k·p interpolation between the k-points): 94 s on 4 vCPUs (AMD EPYC)."]}}